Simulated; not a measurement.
{"formula": "PbLa2Br8", "space_group": "C2/m", "property": "refractive index and optical absorption", "method": {"name": "r²SCAN+rVV10 by independent particles, moved to HSE06's gap, without excitons, local fields, phonons or spin–orbit coupling", "program": "dft", "known_error": "In our tests on 54 crystals with direct gaps over 1.2 eV, it missed the refractive index measured below the gap by 3% on average, while Abbe numbers were about a quarter too high, and absorption near the edge was often only half the measured."}, "notes": ["Local fields would lower the index and the absorption most for light polarised perpendicular to its layers. In our tests on four layered semiconductors, that index less the one within the layers was 0.2 to 0.6 too high, so a large birefringence may be half the real one, and a small one many times too small or of the wrong sign. If p, d or f levels of Pb form a band edge, spin–orbit coupling mixes them, which can brighten a weak or forbidden transition, though not one that parity forbids. r²SCAN+rVV10 misplaces the f levels of La, so the transitions from or to them are unreliable.", "The onsets share the error of HSE06's gap. In our tests on ten halides of Tl or Pb, HSE06 without spin–orbit coupling missed the measured gap by 0.3 eV on average, either way.", "In our tests on five halides of Tl or Pb, HSE06's gap with the coupling was 0.4 to 1.0 eV narrower than the measured one.", "Coordinates of k are in the reciprocal axes of the conventional cell.", "The remaining notes are on the crystal's structure and ground state.", "Without spin–orbit coupling, the gap in r²SCAN+rVV10 of a halide of Tl or Pb is typically about 10% too narrow.", "With spin–orbit coupling a gap in r²SCAN+rVV10 is usually too narrow, so it needn't be nearer the real one than the gap without."], "caution": "Some of these results are doubtful; see the notes after them.", "structure": {"cell": {"a": 21.67, "b": 4.293, "c": 7.744, "beta": 90.05}, "sites": [["Pb", "2a", 0, 0, 0], ["La", "4i", 0.3386, 0, 0.6699], ["Br", "4i", 0.1088, 0, 0.5462], ["Br", "4i", 0.1407, 0, 0.0411], ["Br", "4i", 0.2646, 0, 0.3137], ["Br", "4i", 0.481, 0, 0.7358]], "relaxed_in": "r²SCAN+rVV10", "starting_structure": "a calculated one from the Alexandria database"}, "values": {"refractive_index_at_long_wavelengths": 2.08, "electronic_permittivity": 4.31, "refractive_index_at_589_nm": 2.15, "refractive_index_at_589_nm_by_polarisation": {"at 41° from c": 2.05, "along b": 2.2, "at 41° from a": 2.21}, "birefringence_at_long_wavelengths": 0.134, "birefringence_at_589_nm": 0.16, "abbe_number": 19, "onset_of_direct_absorption_at_1_per_μm_eV": 3.99, "onset_above_band_gap_eV": 0.28, "onset_of_direct_absorption_at_10_per_μm_eV": 4.16, "direct_absorption_at_589_nm_per_μm": 0, "efficiency_of_an_ideal_solar_cell_0.5_μm_thick_by_direct_absorption_percent": 0.1}, "ground_state": {"method": "r²SCAN+rVV10", "program": "dft", "energy_above_hull_meV_per_atom": 45, "magnetic_order": "none"}, "notes_on_the_results": {"notes": ["Every transition is moved up by 0.62 eV, which makes the least direct gap 3.80 eV, as in HSE06. The band gap in HSE06 is 3.71 eV, and without phonons nothing is absorbed between the two.", "The transition across r²SCAN+rVV10's least direct gap, at a point near k = (0.6, 0, 0.15), is weak: its Kane energy 2|p|²/m is 0.06 eV, as a mean over polarisations. The first transition at that point whose mean Kane energy is 1 eV or more lies 1.28 eV higher.", "The polarisations' onsets lie close together: their spread, from where one reaches 1 per μm to where all do, is 0.08 eV.", "Up to 11 eV, the mean ε₂, smoothed by 0.1 eV, has peaks of 6.1 at 5.7 eV and 6.3 at 7.2 eV.", "Spin–orbit coupling, which is left out, narrows the least direct gap by 0.42 eV, and may move the onsets by as much."]}, "run_times": {"this_property": ["HSE06 single point with band energies (11 atoms, 25 k-points, bands at 8 k-points): 17 s on 16 vCPUs (AMD EPYC).", "r²SCAN+rVV10 single point with independent-particle optics (11 atoms, 60 k-points, 30-point k-mesh for the optics, 133 bands, k·p interpolation between the k-points): 79 s on 4 vCPUs (Intel Xeon).", "r²SCAN+rVV10 single point with independent-particle optics (11 atoms, 60 k-points, 1 k-point for the optics, 50 empty bands): 41 s on 4 vCPUs (Intel Xeon).", "Together these used 13 vCPU-minutes."]}}